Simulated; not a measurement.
{"formula": "TiVZn6", "space_group": "P4/mmm", "property": "magnetic ground state among collinear orders", "method": {"name": "r²SCAN", "program": "dft", "known_error": "On metals of V to Ni other than oxides and halides in our tests, it told rightly whether a magnet has a net moment or is an antiferromagnet in 82 of 96, made strong magnets' net moments 14% too large on average, and gave moments to 13 of 22 that have no magnetic order. Its competing phases and elements may have used any of our builds. Put on one zero, their energies agreed within 0.13 meV per atom in nine of ten, but about one magnetic run in fifty ended in another state."}, "notes": ["The moments are spins alone, and a site's is that within a sphere whose radius is about 0.4 of its atom's shortest bond.", "Plain r²SCAN's moments in the antiferromagnetic metals that we tested were about right where the measured ones are large, but 1 to 2 μB too high where those are about 2 μB or less. Plain r²SCAN also gives moments, small or large, to many metals that have no magnetic order."], "caution": "Some of these results are doubtful; see the notes after them.", "values": {"magnetic_order": "antiferromagnetic", "kind_of_order_is_decided_in_this_method": true, "net_moment_μB_per_formula_unit": 0.0, "site_moments_μB": {"Ti": [0.46, -0.46, 0.0], "V": [1.75, -1.75]}, "list_of_orders": [{"order": "spins opposed in half of the V–V pairs at 3.83 Å and none at 7.77 Å", "energy_meV_per_magnetic_atom": -21}, {"order": "the ground state's order (spins opposed in half of the V–V pairs at 3.83 Å and half at 7.77 Å)", "energy_meV_per_magnetic_atom": -21}, {"order": "spins opposed in half of the V–V pairs at 3.83 Å and all at 7.77 Å", "energy_meV_per_magnetic_atom": -11.3}, {"order": "parallel spins", "energy_meV_per_magnetic_atom": 0}, {"order": "spins opposed in all of the V–V pairs at 3.83 Å and all at 7.77 Å", "energy_meV_per_magnetic_atom": 28}]}, "structure": {"cell": {"a": 3.855, "c": 7.673}, "sites": [["Ti", "1a", 0, 0, 0], ["V", "1b", 0, 0, 0.5], ["Zn", "1c", 0.5, 0.5, 0], ["Zn", "1d", 0.5, 0.5, 0.5], ["Zn", "4i", 0, 0.5, 0.2526]], "relaxed_in": "r²SCAN", "starting_structure": "a calculated one from the Alexandria database"}, "ground_state": {"method": "r²SCAN", "program": "dft", "energy_above_hull_meV_per_atom": 0}, "notes_on_the_results": {"notes": ["By their coarse meshes of k-points, the list's energies can be several meV off.", "Spins are opposed in half of the V–V pairs at 3.86 Å and in all at 5.45 Å.", "This is the lowest state found from nine collinear starts. The list's distances and energies, per V, are from rougher runs with fewer k-points, on the structure relaxed from parallel spins. With the two compared states relaxed and with the full k-points, this state lies 36 meV per V below parallel spins. The order that is lowest in the list ends 1.9 meV per V above this one. The list leaves out further states, from +4.7 up.", "In its magnetic order, a distortion strains the crystal by up to 1.0%, which is averaged out in the structure that is given."]}}